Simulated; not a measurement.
{"formula": "AgRuH2Cl8", "space_group": "P-1", "property": "magnetic ground state among collinear orders", "method": {"name": "r²SCAN+rVV10", "program": "dft", "known_error": "On insulators without a U in our tests, it told rightly whether a magnet has a net moment or is an antiferromagnet in 124 of 135, missed measured ordered moments by 0.4 μB on average, and gave an order to 9 of 22 that really have none. Its competing phases and elements may have used any of our builds. Put on one zero, their energies agreed within 0.13 meV per atom in nine of ten, but about one magnetic run in fifty ended in another state."}, "notes": ["The moments are spins alone, and a site's is that within a sphere whose radius is about 0.4 of its atom's shortest bond. That holds only a third to three quarters of a 4d or 5d ion's spin.", "A label such as Cl1 counts that element's sites, in the structure's order.", "Without a U, the gap in r²SCAN+rVV10 of a compound with moments on an open d shell can be several times too narrow."], "caution": "Some of these results are doubtful; see the notes after them.", "structure": {"cell": {"a": 5.773, "b": 6.067, "c": 7.564, "alpha": 90.17, "beta": 89.15, "gamma": 85.74}, "sites": [["Ag", "1a", 0, 0, 0], ["Ru", "1b", 0, 0, 0.5], ["H", "2i", 0.2606, 0.3242, 0.2006], ["Cl", "2i", 0.231, 0.8161, 0.2851], ["Cl", "2i", 0.2369, 0.8423, 0.7161], ["Cl", "2i", 0.2284, 0.2949, 0.4832], ["Cl", "2i", 0.2738, 0.3193, 0.0262]], "relaxed_in": "r²SCAN+rVV10", "starting_structure": "a calculated one from the Alexandria database"}, "values": {"magnetic_order": "antiferromagnetic", "kind_of_order_is_decided_in_this_method": true, "net_moment_μB_per_formula_unit": 0.0, "site_moments_μB": {"Ru": [1.6, -1.6], "Cl1": [0.07, -0.07], "Cl2": [0.08, -0.08], "Cl3": [0.08, -0.08]}, "list_of_orders": [{"order": "the ground state's order (spins opposed in all of the Ru–Ru pairs at 5.83 Å, all at 6.07 Å and all at 7.53 Å)", "energy_meV_per_magnetic_atom": -22}, {"order": "spins opposed in all of the Ru–Ru pairs at 5.83 Å, all at 6.07 Å and none at 7.53 Å", "energy_meV_per_magnetic_atom": -21}, {"order": "spins opposed in all of the Ru–Ru pairs at 5.83 Å, none at 6.07 Å and none at 7.53 Å", "energy_meV_per_magnetic_atom": -16.7}, {"order": "spins opposed in all of the Ru–Ru pairs at 5.83 Å, half at 6.07 Å and all at 7.53 Å", "energy_meV_per_magnetic_atom": -14.8}, {"order": "parallel spins", "energy_meV_per_magnetic_atom": 0}]}, "ground_state": {"method": "r²SCAN+rVV10", "program": "dft", "energy_above_hull_meV_per_atom": 11}, "notes_on_the_results": {"notes": ["By their coarse meshes of k-points, the list's energies can be several meV off.", "Spins are opposed in all of the Ru–Ru pairs at 5.77 Å and in all at 6.07 Å. The spins form alternating (111) layers, 3.8 Å apart.", "This is the lowest state found from 19 collinear starts. The list's distances and energies, per Ru, are from rougher runs with fewer k-points, on the structure relaxed from parallel spins. With the two compared states relaxed and with the full k-points, this state lies 19.3 meV per Ru below parallel spins. The list leaves out further states, from −12.8 up.", "The ground state leaves out spin–orbit coupling, which is strong on Ru, and can change or remove the moments, and with them the order and any gap."]}}